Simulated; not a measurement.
{"formula": "La3Al2TiO9", "space_group": "C2/m", "property": "effective masses", "method": {"name": "r²SCAN+U without spin–orbit coupling or phonons, as the bare bands' conductivity masses, averaged over each edge's carriers at 300 K", "program": "The DFT code and BoltzTraP2 26.3.1"}, "notes": ["A carrier's mass is the harmonic mean over directions.", "The distance to the next band is the least at one k-point, among the states within 0.1 eV of the edge.", "The moments are held in their order, which a real crystal may have lost at 300 K. Another order, even of nearly the same energy, can halve or double a heavy mass.", "These masses can depend strongly on the U, and with the same U two codes differed by a quarter in one of our tests. Real carriers in such a crystal may hop as small polarons, which are left out.", "The remaining notes are on the crystal's structure and ground state.", "r²SCAN+U can choose the wrong magnetic order, or give one to a crystal that really has none.", "A U can give moments to a compound with one d electron that really has none, as it does the metal SrVO₃, and VO₂, whose ions really pair.", "With a U, an order of the d orbitals can distort a crystal far more than it really does."], "caution": "Some of these results are doubtful; see the notes after them.", "values": {"electron_mass_mₑ": 0.62, "electron_masses_by_direction_mₑ": {"at 11° from [10−1]": 0.55, "at 24° from the normal to the ab plane": 0.65, "along b": 0.68}, "electron_density_of_states_mass_mₑ": 0.64, "effective_density_of_conduction_states_at_300_K_per_cm3": 1.3e+19, "distance_to_the_next_conduction_band_of_its_spin_eV": 0.03, "hole_mass_mₑ": 10, "hole_masses_by_direction_mₑ": {"at 12° from [10−1]": 6.0, "at 23° from the normal to the ab plane": 13, "along b": 21}, "hole_density_of_states_mass_mₑ": 6.0, "effective_density_of_valence_states_at_300_K_per_cm3": 3.6e+20, "distance_to_the_next_valence_band_of_its_spin_eV": "over 3"}, "structure": {"cell": {"a": 9.456, "b": 5.38, "c": 6.712, "beta": 90.16}, "sites": [["La", "2a", 0, 0, 0], ["La", "4i", 0.3346, 0, 0.6716], ["Al", "4i", 0.3332, 0, 0.1612], ["Ti", "2c", 0, 0, 0.5], ["O", "2b", 0, 0.5, 0], ["O", "4e", 0.25, 0.25, 0], ["O", "4i", 0.1744, 0, 0.3267], ["O", "8j", 0.0842, 0.2547, 0.6781]], "relaxed_in": "r²SCAN+U (U = 1.4 eV on Ti)", "starting_structure": "a calculated one from the Alexandria database"}, "ground_state": {"method": "r²SCAN+U", "program": "dft", "energy_above_hull_meV_per_atom": 37, "magnetic_order": "antiferromagnetic"}, "notes_on_the_results": {"notes": ["Holes: 5.98 mₑ at 12° from [10−1], 12.6 at 23° from the normal to the ab plane and 20.9 along b, with a harmonic mean of 10.2. Their density-of-states mass, with all bands and valleys, is 5.96 mₑ. At the edge's own wavevector, the next band of its spin lies 3.40 eV lower. Among the states within 0.1 eV of the edge, that vertical distance falls to about 3.04 eV.", "The gap of these bands, 0.70 eV, is well under HSE06's, 1.25, but HSE06 can overstate the gaps of such compounds, so either may be the nearer.", "The magnetic cell is twice as large as the crystal's primitive cell. That folds the bands, so the next band can be the same one, brought from another wavevector.", "The remaining notes are on the crystal's structure and ground state.", "The crystal's relaxation began in space group P-3m1 with 15 atoms in the primitive cell, and didn't keep that symmetry."], "on_the_method": {"known_error": "We have no test on magnets or on bands as narrow as its holes', whose masses depend strongly on the functional and the U, and whose real carriers often hop as small polarons."}}, "run_times": {"this_property": ["r²SCAN+U single point with band energies, 5 runs (30 atoms, 144 k-points, spin-polarised): from 34 s (bands at 55 k-points) to 3.3 min (bands at 320 k-points) on 16 vCPUs (AMD EPYC), summing to 7.5 min.", "BoltzTraP2, band interpolation and Boltzmann transport (30 atoms, 8 bands, 305 irreducible k-points): 6 s on 4 vCPUs (AMD EPYC).", "Together these used 2.0 vCPU-hours."]}}